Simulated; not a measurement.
{"formula": "SnSeS", "space_group": "P3m1", "property": "Pockels effect", "method": {"name": "r²SCAN perturbation theory for χ⁽²⁾, the Raman tensors and the Born charges, and r²SCAN+rVV10 finite displacements for the vibrations at Γ, in a clamped cell at 0 K and at low optical frequency", "program": "The DFT code, with our own scripts for combining those by Veithen, Gonze and Ghosez's formula", "known_error": "In our tests on three crystals whose gaps in r²SCAN are under 1.5 eV, CdSe's r was 0.9 times the measured one, GaAs's 1.4 times, and CuCl's had the wrong sign."}, "notes": ["r is in Voigt's notation, with x along a and z along c. Symmetry gives the entries that aren't listed, and all change sign in the inverted crystal.", "Each largest value is over all polarisations of the light and directions of the field. The field's sense, which isn't given, is the one that makes r positive, and its parts' signs follow that.", "A field E changes the refractive index n by −n³rE/2.", "Where a cation has a lone pair, as Pb, Bi and Sn can, r²SCAN can greatly overstate the polar distortion, as it did in PbTiO₃ and Sn₂P₂S₆.", "The values leave out spin–orbit coupling.", "The remaining notes are on the crystal's structure and ground state.", "The gap in r²SCAN+rVV10 is typically 20 to 30% too narrow, by our tests.", "With spin–orbit coupling a gap in r²SCAN+rVV10 is usually too narrow, so it needn't be nearer the real one than the gap without."], "structure": {"cell": {"a": 3.744, "c": 6.097}, "sites": [["Sn", "1a", 0, 0, 0], ["Se", "1b", "1/3", "2/3", 0.2611], ["S", "1c", "2/3", "1/3", 0.7624]], "relaxed_in": "r²SCAN+rVV10", "starting_structure": "a calculated one from the Materials Project"}, "values": {"largest_r_pm_per_V": 1.64, "largest_n3r_pm_per_V": 39.2, "largest_n3r_over_the_permittivity_along_the_field_pm_per_V": 3.02, "of_the_largest_r": {"light_polarised": "at θ = 63° from z and φ = −30° from x", "field": "at θ = 70° from z and φ = −30° from x", "electrons_part_pm_per_V": 1.07, "ions_part_pm_per_V": 0.58, "clamped_permittivity_along_the_field": 17.6, "vibrations_that_give_most": [{"frequency_cm-1": 145, "part_pm_per_V": 0.7, "kinetic_energy": "66% on Se and 27% on Sn"}, {"frequency_cm-1": 228, "part_pm_per_V": 0.22, "kinetic_energy": "65% on Se, 21% on Sn and 14% on S"}, {"frequency_cm-1": 318, "part_pm_per_V": -0.22, "kinetic_energy": "72% on S and 27% on Sn"}]}, "of_the_largest_n3r": {"light_polarised": "at θ = 73° from z and φ = −30° from x", "field": "at θ = 72° from z and φ = −30° from x", "refractive_index": 2.905, "r_pm_per_V": 1.6, "electrons_part_pm_per_V": 1.0, "ions_part_pm_per_V": 0.6, "vibrations_that_give_most": [{"frequency_cm-1": 145, "part_pm_per_V": 0.59, "kinetic_energy": "66% on Se and 27% on Sn"}, {"frequency_cm-1": 228, "part_pm_per_V": 0.18, "kinetic_energy": "65% on Se, 21% on Sn and 14% on S"}]}, "of_the_largest_n3r_over_the_permittivity": {"light_polarised": "at θ = 70° from z and φ = −30° from x", "field": "at θ = 25° from z and φ = −30° from x", "refractive_index": 2.889, "r_pm_per_V": 1.11, "electrons_part_pm_per_V": 0.8, "ions_part_pm_per_V": 0.31, "clamped_permittivity_along_the_field": 8.88, "vibrations_that_give_most": [{"frequency_cm-1": 228, "part_pm_per_V": 0.54, "kinetic_energy": "65% on Se, 21% on Sn and 14% on S"}, {"frequency_cm-1": 318, "part_pm_per_V": -0.48, "kinetic_energy": "72% on S and 27% on Sn"}]}, "r_pm_per_V": {"r22": 1.21, "r33": 0.94, "r51": 0.72, "r13": 0.45}, "electrons_parts_pm_per_V": {"r22": 0.71, "r33": 1.33, "r51": 0.47, "r13": 0.33}, "ions_parts_pm_per_V": {"r22": 0.51, "r33": -0.39, "r51": 0.26, "r13": 0.12}, "refractive_indices_for_light_polarised": {"across c": 2.959, "along c": 2.487}}, "ground_state": {"method": "r²SCAN+rVV10", "program": "dft", "energy_above_hull_meV_per_atom": 14, "magnetic_order": "none"}, "notes_on_the_results": {"notes": ["The electrons' response keeps r²SCAN's own gap, which is about 1.3 eV on its k-mesh, though a mesh can miss the band edges. The cell is clamped, as above its acoustic resonances, so the part that a piezoelectric strain adds is left out.", "The remaining notes are on the crystal's structure and ground state.", "Another structure of this formula, one from OQMD in space group Pmn2_1, lies 9 meV per atom below the crystal."]}, "run_times": {"this_property": ["r²SCAN DFPT Raman tensors and χ⁽²⁾ with their ground state (3 atoms, 144 k-points, 1,352-point k-mesh for the density and further k-points of its own for the field's response): 60 s on 16 vCPUs (Intel Xeon).", "r²SCAN+rVV10 finite-difference Γ-point phonons with their ground state (3 atoms, 243 k-points): 25 s on 4 vCPUs (AMD EPYC).", "r²SCAN DFPT permittivity and Born charges with their ground state (3 atoms, 243 k-points, further k-points of its own for the field's response): 26 s on 4 vCPUs (Intel Xeon).", "Together these used 19 vCPU-minutes."]}}